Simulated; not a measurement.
{"material": "amorphous SiO₂/largely crystalline HfO₂ with an oxide layer of 50% Lu and 50% V", "family": "dipole layers between amorphous silica and largely crystalline hafnia", "design": {"dopant": "V", "codopant": "Lu", "share": 50}, "added_cations_1e14_per_cm2": {"Lu": 3.63, "V": 3.63}, "method": "Learned potentials made this structure. NEP89 quenched the two films, and PET-MAD relaxed them, and then, with every mass set to 25 u, melted the middle of the stack at 5000 K, held it at 3200 K for 4.5 ps, cooled it to 1400 K in 9 ps and then to 100 K, and relaxed it. r²SCAN at 500 eV (PAW, Γ point, dipole correction) then relaxed it for up to 12 steps, towards 0.12 eV/Å. Atoms tagged 0 stayed where the potentials put them, and those tagged 2 moved as one body. The undoped stacks' and crystalline oxides' values were calculated beforehand in the DFT code, with the same PAW files. A threshold shift is the vacuum step of a blank, which is the same stack with a layer of HfO₂, less this stack's.", "check_against_measurements": "This method missed its check: for six elements, differences between mean shifts were 0.32 V off, where 0.25 was allowed and predicting no change gives 0.44. That supports a large change's direction, and not its size. The other quantities are unchecked. No measured shift was compared for Lu. No measured shift was compared for V.", "limits": "There is no silicon channel, gate metal or fixed charge, and the layer was put at the interface by hand. The potentials have no explicit long-range electrostatics. PET-MAD's energies favour large dipoles more than r²SCAN's do, so it probably exaggerates differences between layers. The slab's free faces can set its gap. The melt's height is fixed by an assumed volume for each oxide, which the added thickness mostly repeats.", "note": "This is one small glass. Its step scatters from glass to glass by 0.6 to 1.2 V, depending on the layer, so only the mean of many is a prediction. A state's shares are as the DFT code divides it among the atoms, and another division would give other shares.", "zero_of_the_shifts": "The blank only adds HfO₂ to HfO₂, which should shift nothing, yet its vacuum step lies 0.26 ± 0.05 V from that of the stack with no layer, for an unknown cause. So the zero of these shifts is unsure by about that much, and those from the blank were mostly more negative than the measured ones. This layer's mean shift is negative from the blank and positive from the stack with no layer, so the calculation doesn't show which way it moves a threshold.", "threshold_shift_of_all_cells_V": {"mean": -0.132, "standard_error": 0.076, "cells": 128, "mean_from_the_stack_with_no_layer": 0.132}, "r2SCAN": {"vacuum_step_hafnia_less_silica_eV": -0.957, "slab_gap_eV": 2.006, "highest_filled_state_shares": {"Si": 0.0, "O": 0.95, "Hf": 0.04, "V": 0.0, "Lu": 0.0}, "lowest_empty_state_shares": {"Si": 0.0, "O": 0.24, "Hf": 0.02, "V": 0.72, "Lu": 0.02}, "threshold_shift_V": -0.955, "largest_force_left_eV_per_angstrom": 0.101, "dopants": {"Lu": {"effective_coordination_number": 5.45, "oxygen_bond_angstrom": 2.201, "share_of_its_oxygens_on_Si": 0.2, "share_of_its_oxygens_on_Hf": 0.65}, "V": {"effective_coordination_number": 3.89, "oxygen_bond_angstrom": 1.728, "share_of_its_oxygens_on_Si": 0.24, "share_of_its_oxygens_on_Hf": 0.41}}, "Si_O_Si_bridges": 42, "oxygens_on_one_Si": 12, "O_O_bonds": 0}, "structure_from_the_learned_potentials": {"cell_angstrom": [10.5, 10.5, 30.0], "elements": "Si Si O O O O Si Si O Si Si Si O O Si O O O O O Si Si Si O Si Si O O Si Si O Si O O O O O Si Si O O O O O O O O O O O Si O Si O O O Si O O O Si O O O O O O O O Si Si O O O O O O O O Hf Hf O Hf Hf O O Hf O O Hf Hf O O O Hf O O O O O O O Hf O O Hf Hf Hf Hf O O Hf Hf O O O Hf Hf O O O O O O Hf O O Hf Hf O O O O Hf O O Hf O O O Hf O Hf O O O V O O Lu O Lu V O O V Lu O O O O O Lu O V O O O", "tags": "010100010111011111010101011000001110111100011011101101011010000110011010122222112222222112211212121211111112222112212221112122121212211111221111111111111111111111111111", "positions_angstrom": [[0.085, 1.847, 6.505], [0.948, 8.057, 9.505], [5.733, 1.923, 9.167], [4.108, 4.064, 12.606], [9.48, 2.924, 5.874], [9.494, 8.159, 6.445], [8.336, 3.964, 6.5], [0.877, 2.414, 15.795], [6.788, 7.422, 6.215], [3.046, 3.441, 11.546], [6.97, 1.794, 10.259], [1.406, 1.516, 12.873], [6.843, 3.628, 5.926], [4.597, 6.673, 12.061], [4.921, 8.214, 11.597], [2.494, 5.884, 16.936], [6.473, 8.584, 12.025], [9.082, 9.996, 12.298], [8.656, 5.58, 6.396], [2.497, 6.113, 13.907], [0.212, 9.227, 6.796], [0.125, 3.705, 11.508], [4.4, 2.756, 8.772], [0.173, 2.195, 12.071], [8.275, 7.118, 6.877], [8.738, 7.053, 9.926], [0.893, 8.914, 10.881], [4.267, 8.167, 5.433], [3.259, 9.254, 6.184], [3.869, 7.798, 8.552], [1.657, 8.867, 6.072], [5.261, 3.991, 6.187], [5.679, 2.309, 15.356], [7.978, 5.856, 10.734], [4.762, 7.603, 14.492], [4.216, 2.88, 5.562], [1.645, 4.284, 11.554], [4.212, 9.187, 14.266], [7.929, 4.598, 11.772], [3.662, 3.373, 10.059], [1.594, 2.156, 5.956], [10.28, 0.24, 6.309], [2.362, 7.375, 8.98], [4.663, 8.186, 9.97], [6.552, 1.625, 13.222], [8.092, 7.309, 8.497], [8.42, 1.574, 9.575], [5.049, 5.078, 14.762], [7.157, 3.249, 11.108], [3.715, 9.208, 7.754], [6.414, 0.963, 14.721], [8.481, 8.512, 10.523], [5.203, 6.975, 6.113], [5.466, 10.129, 14.718], [8.313, 3.641, 8.081], [1.127, 10.46, 12.899], [7.709, 9.539, 11.496], [0.012, 2.103, 8.106], [10.348, 6.852, 9.717], [4.516, 6.73, 7.552], [3.172, 1.799, 6.233], [5.078, 5.465, 5.487], [3.427, 1.845, 7.844], [9.456, 4.459, 12.324], [10.056, 3.719, 10.005], [3.462, 0.288, 5.676], [4.916, 3.97, 7.799], [3.0, 9.484, 15.256], [6.863, 0.329, 10.958], [9.313, 2.744, 8.975], [0.131, 9.383, 12.24], [0.502, 9.185, 8.414], [1.862, 0.65, 19.221], [4.262, 4.207, 22.754], [1.785, 2.451, 24.511], [4.594, 5.956, 24.565], [9.844, 2.449, 24.566], [1.786, 5.954, 24.512], [10.395, 6.413, 15.329], [4.133, 4.163, 20.196], [3.152, 9.453, 23.038], [7.034, 9.455, 24.51], [5.739, 7.702, 24.14], [0.488, 4.198, 24.141], [4.262, 0.704, 22.754], [1.734, 7.704, 22.553], [0.487, 7.7, 24.14], [4.016, 0.166, 18.0], [1.772, 8.377, 18.252], [0.49, 0.699, 24.141], [8.402, 9.452, 23.038], [7.305, 10.364, 18.185], [5.701, 5.477, 20.699], [9.514, 0.701, 22.753], [3.792, 0.642, 19.961], [6.984, 7.7, 22.553], [0.393, 9.026, 20.575], [1.785, 9.452, 24.511], [8.321, 9.427, 20.959], [7.036, 5.955, 24.513], [4.209, 7.893, 19.261], [6.332, 7.505, 16.87], [7.297, 4.114, 20.378], [3.407, 2.398, 20.915], [9.432, 0.647, 19.2], [9.326, 7.71, 20.335], [5.712, 3.391, 13.677], [3.151, 5.956, 23.039], [5.737, 0.702, 24.141], [4.594, 9.452, 24.565], [7.032, 2.452, 24.51], [9.056, 4.133, 17.195], [0.424, 0.672, 20.52], [9.845, 5.95, 24.563], [1.734, 4.203, 22.555], [9.021, 4.021, 19.27], [8.401, 2.45, 23.039], [8.402, 5.95, 23.038], [4.592, 2.456, 24.567], [0.557, 6.516, 20.132], [5.615, 10.199, 20.153], [9.106, 7.236, 18.336], [9.512, 4.198, 22.754], [8.09, 2.326, 20.984], [3.152, 2.455, 23.038], [6.984, 0.702, 22.554], [8.153, 2.42, 17.347], [5.737, 4.204, 24.142], [8.826, 0.659, 17.103], [6.982, 4.204, 22.555], [5.753, 2.937, 19.91], [1.734, 0.705, 22.554], [9.513, 7.701, 22.751], [5.303, 7.372, 20.774], [6.927, 5.192, 18.524], [3.338, 6.205, 20.936], [7.481, 0.556, 20.158], [0.387, 4.78, 17.947], [4.263, 7.704, 22.752], [9.844, 9.45, 24.565], [2.141, 7.87, 20.166], [7.801, 0.504, 15.402], [0.268, 4.407, 20.144], [8.526, 5.933, 20.976], [2.135, 3.003, 16.663], [4.025, 9.177, 12.606], [9.917, 7.906, 14.798], [2.173, 4.263, 19.477], [0.373, 2.596, 20.846], [2.09, 10.14, 17.089], [3.117, 9.502, 20.977], [6.768, 6.543, 14.925], [4.045, 6.087, 13.668], [6.868, 7.68, 19.43], [10.127, 3.394, 15.689], [2.523, 4.406, 17.666], [0.583, 6.904, 17.309], [8.258, 7.935, 14.491], [8.04, 5.675, 16.391], [2.76, 1.924, 12.064], [7.076, 4.859, 13.147], [1.543, 2.087, 14.363], [5.533, 9.209, 18.092], [4.15, 4.247, 18.14], [7.39, 6.687, 17.982], [10.377, 8.878, 16.16], [0.406, 1.036, 16.557], [0.2, 8.123, 13.244]]}, "structure_after_r2SCAN": {"cell_angstrom": [10.5, 10.5, 30.0], "elements": "Si Si O O O O Si Si O Si Si Si O O Si O O O O O Si Si Si O Si Si O O Si Si O Si O O O O O Si Si O O O O O O O O O O O Si O Si O O O Si O O O Si O O O O O O O O Si Si O O O O O O O O Hf Hf O Hf Hf O O Hf O O Hf Hf O O O Hf O O O O O O O Hf O O Hf Hf Hf Hf O O Hf Hf O O O Hf Hf O O O O O O Hf O O Hf Hf O O O O Hf O O Hf O O O Hf O Hf O O O V O O Lu O Lu V O O V Lu O O O O O Lu O V O O O", "tags": "010100010111011111010101011000001110111100011011101101011010000110011010122222112222222112211212121211111112222112212221112122121212211111221111111111111111111111111111", "positions_angstrom": [[0.085, 1.847, 6.505], [0.932, 8.03, 9.487], [5.733, 1.923, 9.167], [4.068, 3.916, 12.6], [9.48, 2.924, 5.874], [9.494, 8.159, 6.445], [8.336, 3.964, 6.5], [0.806, 2.211, 15.742], [6.788, 7.422, 6.215], [2.997, 3.315, 11.534], [6.975, 1.723, 10.235], [1.36, 1.379, 12.848], [6.843, 3.628, 5.926], [4.568, 6.55, 12.014], [4.869, 8.112, 11.601], [2.384, 5.647, 16.879], [6.399, 8.538, 12.045], [9.026, 9.92, 12.313], [8.656, 5.58, 6.396], [2.436, 5.924, 13.829], [0.212, 9.227, 6.796], [0.086, 3.609, 11.557], [4.4, 2.756, 8.772], [0.108, 2.091, 12.101], [8.275, 7.118, 6.877], [8.731, 6.962, 9.917], [0.842, 8.87, 10.867], [4.267, 8.167, 5.433], [3.259, 9.254, 6.184], [3.869, 7.798, 8.552], [1.657, 8.867, 6.072], [5.261, 3.991, 6.187], [5.625, 2.154, 15.344], [7.985, 5.734, 10.698], [4.666, 7.434, 14.448], [4.216, 2.88, 5.562], [1.609, 4.168, 11.595], [4.075, 9.001, 14.253], [7.907, 4.508, 11.779], [3.631, 3.337, 10.055], [1.594, 2.156, 5.956], [10.28, 0.24, 6.309], [2.362, 7.375, 8.98], [4.656, 8.145, 9.971], [6.402, 1.44, 13.184], [8.092, 7.309, 8.497], [8.42, 1.55, 9.534], [4.973, 4.918, 14.741], [7.16, 3.148, 11.132], [3.715, 9.208, 7.754], [6.282, 0.78, 14.691], [8.452, 8.371, 10.607], [5.203, 6.975, 6.113], [5.286, 9.986, 14.723], [8.313, 3.641, 8.081], [1.057, 10.33, 12.925], [7.661, 9.449, 11.508], [0.012, 2.103, 8.106], [10.343, 6.807, 9.671], [4.516, 6.73, 7.552], [3.172, 1.799, 6.233], [5.078, 5.465, 5.487], [3.427, 1.845, 7.844], [9.424, 4.378, 12.366], [10.037, 3.674, 10.047], [3.462, 0.288, 5.676], [4.916, 3.97, 7.799], [2.841, 9.253, 15.225], [6.873, 0.235, 10.881], [9.313, 2.744, 8.975], [0.06, 9.274, 12.232], [0.502, 9.185, 8.414], [1.708, 0.383, 19.199], [4.134, 3.939, 22.705], [1.658, 2.184, 24.463], [4.467, 5.689, 24.517], [9.716, 2.182, 24.518], [1.658, 5.686, 24.464], [10.305, 6.195, 15.244], [4.022, 3.912, 20.166], [3.024, 9.186, 22.99], [6.907, 9.188, 24.462], [5.612, 7.435, 24.092], [0.36, 3.931, 24.092], [4.134, 0.437, 22.706], [1.606, 7.437, 22.504], [0.359, 7.433, 24.091], [3.858, -0.094, 17.958], [1.644, 8.126, 18.212], [0.362, 0.432, 24.093], [8.275, 9.185, 22.99], [7.153, 10.174, 18.114], [5.596, 5.228, 20.672], [9.386, 0.434, 22.705], [3.641, 0.379, 19.924], [6.857, 7.432, 22.504], [0.27, 8.769, 20.527], [1.658, 9.184, 24.463], [8.207, 9.196, 20.904], [6.908, 5.688, 24.464], [4.111, 7.627, 19.204], [6.224, 7.306, 16.846], [7.18, 3.863, 20.315], [3.296, 2.139, 20.871], [9.293, 0.408, 19.118], [9.198, 7.452, 20.294], [5.672, 3.246, 13.676], [3.023, 5.688, 22.99], [5.609, 0.435, 24.092], [4.466, 9.185, 24.517], [6.904, 2.184, 24.462], [8.974, 3.922, 17.095], [0.248, 0.422, 20.471], [9.717, 5.683, 24.515], [1.607, 3.936, 22.507], [8.884, 3.783, 19.165], [8.273, 2.182, 22.991], [8.274, 5.683, 22.99], [4.464, 2.189, 24.518], [0.435, 6.26, 20.098], [5.477, 9.953, 20.096], [9.006, 6.962, 18.294], [9.384, 3.931, 22.706], [7.98, 2.069, 20.928], [3.024, 2.188, 22.99], [6.856, 0.435, 22.506], [8.065, 2.214, 17.192], [5.609, 3.937, 24.093], [8.688, 0.439, 17.028], [6.854, 3.937, 22.507], [5.644, 2.686, 19.851], [1.607, 0.438, 22.505], [9.385, 7.434, 22.703], [5.176, 7.119, 20.731], [6.744, 4.979, 18.477], [3.227, 5.954, 20.892], [7.337, 0.314, 20.101], [0.301, 4.538, 17.891], [4.135, 7.437, 22.703], [9.716, 9.183, 24.517], [2.015, 7.607, 20.12], [7.67, 0.261, 15.324], [0.135, 4.158, 20.053], [8.426, 5.657, 20.925], [2.038, 2.742, 16.683], [3.915, 9.026, 12.593], [9.847, 7.703, 14.732], [2.069, 4.039, 19.44], [0.25, 2.354, 20.773], [1.928, 9.908, 17.064], [3.01, 9.219, 20.932], [6.666, 6.392, 14.913], [3.988, 5.901, 13.6], [6.787, 7.444, 19.411], [10.09, 3.228, 15.597], [2.422, 4.178, 17.636], [0.481, 6.671, 17.241], [8.188, 7.741, 14.43], [7.933, 5.462, 16.345], [2.688, 1.782, 11.987], [7.022, 4.758, 13.134], [1.555, 1.938, 14.337], [5.401, 8.982, 18.038], [4.048, 4.027, 18.122], [7.268, 6.453, 17.96], [10.297, 8.647, 16.117], [0.27, 0.833, 16.461], [0.111, 7.958, 13.166]]}, "run_times": ["melt and quench of 2 cells with the learned potential PET-MAD, 64 runs (168 atoms): 2,407 to 5,410 s each on 4 vCPUs (AMD EPYC, Intel Xeon).", "r²SCAN relaxation, 128 runs (168 atoms): 108 to 1,601 s each on 16 vCPUs (AMD EPYC, Intel Xeon).", "HSE06 single point, 4 runs (168 atoms): 664 to 1,218 s each on 16 vCPUs (AMD EPYC, Intel Xeon)."]}